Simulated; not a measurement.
{"formula": "C12H13NO5", "space_group": "P2_1", "property": "orbital make-up of the electronic states", "method": {"name": "r²SCAN+rVV10, with Löwdin's projections of the states", "program": "our DFT code", "known_error": "In our tests on 61 crystals, our DFT code and VASP agreed within 0.05 eV on a centre and 1 point on a share nine times in ten, but another choice of orbitals often changes a share by 10 to 60% of itself, and typically moves a centre by 0.1 eV, or by 0.3 for an early metal's d and 0.7 for a metal's p."}, "notes": ["Our DFT code projects the states on free atoms' orbitals, made orthogonal by Löwdin's method, and our own script averages over energy, so counts and shares are approximate.", "A shell's centre is the mean energy of the middle 80% of its filled states, over all its element's atoms, and its marks are the means around their 10% and 90% points. Its count includes its share of the bonds, so a formally empty shell has one too.", "What a shell has below the lowest energy that is counted, as in the 2s bands of N, O and F, is left out, so its count can be short.", "Energies are from the valence-band top, and states are counted down to −12 eV. A shell may have gaps between its marks, so its centre is a mean and needn't be a level. Weight in a distant band can pull a mark far out, and the centre too.", "The shares of the highest filled and the lowest empty state are means over any states that are degenerate with them. Those within 0.3 eV can differ, since a flatter band nearby can outweigh that state.", "The rest of the states lies in shells that aren't named, such as most elements' outer s, or in no orbital, as between the atoms.", "The remaining notes are on the crystal's structure and ground state.", "In a crystal of molecules, the gap in r²SCAN+rVV10 was typically 35 to 45% narrower than by G₀W₀ in our tests."], "structure": {"cell": {"a": 7.455, "b": 6.214, "c": 11.951, "beta": 98.1}, "sites": [["C", "2a", 0.0159, 0, 0.3417], ["C", "2a", 0.1092, 0.6449, 0.6002], ["C", "2a", 0.106, 0.3074, 0.6963], ["C", "2a", 0.167, 0.5131, 0.0206], ["C", "2a", 0.2407, 0.5644, 0.1306], ["C", "2a", 0.2555, 0.4907, 0.5677], ["C", "2a", 0.2692, 0.8269, 0.9505], ["C", "2a", 0.3326, 0.7591, 0.1491], ["C", "2a", 0.3506, 0.8909, 0.0568], ["C", "2a", 0.3754, 0.8221, 0.6469], ["C", "2a", 0.4009, 0.8264, 0.2673], ["C", "2a", 0.4352, 0.5968, 0.623], ["H", "2a", 0.0081, 0.6216, 0.8085], ["H", "2a", 0.0365, 0.7298, 0.5276], ["H", "2a", 0.0329, 0.1564, 0.7001], ["H", "2a", 0.1277, 0.9484, 0.405], ["H", "2a", 0.0939, 0.3633, 0.0021], ["H", "2a", 0.1848, 0.3426, 0.779], ["H", "2a", 0.2236, 0.4574, 0.2001], ["H", "2a", 0.2555, 0.4747, 0.4768], ["H", "2a", 0.2739, 0.9264, 0.8762], ["H", "2a", 0.3693, 0.9226, 0.5712], ["H", "2a", 0.4218, 0.0427, 0.0685], ["H", "2a", 0.4628, 0.8994, 0.7159], ["H", "2a", 0.4566, 0.0883, 0.4293], ["O", "2a", 0.0925, 0.0982, 0.2537], ["O", "2a", 0.2, 0.7951, 0.6789], ["O", "2a", 0.2225, 0.2838, 0.6118], ["O", "2a", 0.3637, 0.734, 0.3502], ["O", "2a", 0.4956, 0.5011, 0.7314], ["N", "2a", 0.1773, 0.6426, 0.9325]], "relaxed_in": "r²SCAN+rVV10", "starting_structure": "a measured one from the Crystallography Open Database"}, "values": {"filled_shells": {"C 2p": {"electrons_per_atom": 2.6, "centre_eV": -5.25, "lower_mark_eV": -9.6, "upper_mark_eV": -1.6}, "H 1s": {"electrons_per_atom": 0.7, "centre_eV": -5.52, "lower_mark_eV": -9.7, "upper_mark_eV": -1.8}, "O 2p": {"electrons_per_atom": 4.5, "centre_eV": -3.58, "lower_mark_eV": -8.1, "upper_mark_eV": -0.4}, "N 2p": {"electrons_per_atom": 3.6, "centre_eV": -3.99, "lower_mark_eV": -9.8, "upper_mark_eV": -1.0}}, "shares_within_0.3_eV_of_the_valence_band_top_percent": {"O 2p": 65, "C 2p": 21, "H 1s": 9, "N 2p": 2, "the rest": 3}, "shares_within_0.3_eV_of_the_conduction_band_bottom_percent": {"C 2p": 62, "N 2p": 19, "O 2p": 14, "H 1s": 1, "the rest": 4}, "shares_of_the_highest_filled_state_percent": {"O 2p": 63, "C 2p": 20, "H 1s": 12, "N 2p": 2, "the rest": 3}, "shares_of_the_lowest_empty_state_percent": {"C 2p": 62, "N 2p": 20, "O 2p": 13, "H 1s": 1, "the rest": 4}}, "ground_state": {"method": "r²SCAN+rVV10", "program": "our DFT code", "energy_above_hull_meV_per_atom": 259, "magnetic_order": "none"}, "notes_on_the_results": {"notes": ["The remaining notes are on the crystal's structure and ground state.", "Its volume ends 6% smaller than in the measured structure from which it began. The calculation leaves out thermal and zero-point expansion."]}, "run_times": {"this_property": ["Our DFT code, r²SCAN+rVV10 single point with density of states (62 atoms, 48 k-points, 360-point k-mesh for the density of states): 2.9 min on 16 vCPUs (Intel Xeon)."]}}